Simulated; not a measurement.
{"material": "amorphous La₆₁Si₂₂Al₁₁Zr₆ oxide", "family": "amorphous high-κ oxides", "design": {"base": "La", "second": "Si", "second_percent": 22, "third": "Al", "third_percent": 11, "fourth": "Zr", "fourth_percent": 6, "nitrogen": 0}, "nominal_atomic_percent": {"Al": 4.17, "La": 23.11, "O": 62.12, "Si": 8.33, "Zr": 2.27}, "method": "One cell of this glass, which learned potentials quenched from the melt and DFT then relaxed. One cell's values scatter about the glass's. Springs kept the hot anions from pairing. So fast a quench leaves more disorder than a real glass has, and the composition may really crystallise or unmix. VASP then calculated the cells in r²SCAN+rVV10 at one k-point, without spin. A cell counts as relaxed if no force is over 0.15 eV/Å. A learned potential proposes how the ions follow a strain or a field, and directions in which it slides are pinned. That can leave one cell's modulus a fifth too high. The moduli are Voigt's averages, an upper bound. Neighbours are counted within 1.32 times the cation's usual distance to its three nearest anions, and their means are over the cations. The mean bond length averages each kind of bond's median. The formation energy is from the elements' crystals and molecules, whose runs had their own cutoff and k-meshes, with no correction. The electrons' responses are plain r²SCAN's. The spectrum is of independent electrons on a finer mesh, with the empty bands raised by HSE06's shift. Tauc's line is fitted where α is 30,000 to 200,000 per cm, and no gap is given where it ends well below the cells' lowest transitions. The index is at 633 nm, from ε∞ in a finite field, with that spectrum's dispersion.", "check_against_measurements": {"summary": "Against measurements on dense films and bulk glasses of oxides and oxynitrides, this method's mean error, and its root-mean-square error in a change, were: density 1% low and 5% (45 cases); Young's modulus 18% low and 21% (29 cases); index 1% high and 3% (34 cases); dielectric constant κ 3% low and 37% (76 cases); Tauc gap 13% low and 23% (31 cases, and 1 with no value). Over amorphous materials of all sorts, they were 1% high and 2% for 50 bond lengths, and 1% high and 13% for 53 coordination numbers. No formation energy or thermal conductivity was compared.", "properties": {"density": {"bar": "met", "least_change_taken_as_resolved": "12%"}, "Young's modulus": {"bar": "missed, with an error in a change of 21% (23% among films), against a bar of 11% and 64% for predicting no change", "least_change_taken_as_resolved": "26%"}, "refractive index": {"bar": "missed, with an error in a change of 4.1% among films, against a bar of 3.5% and 19% for predicting no change", "least_change_taken_as_resolved": "7%"}, "dielectric constant κ": {"bar": "missed, with an error in a change of 37% (45% among films), against a bar of 15% and 90% for predicting no change", "least_change_taken_as_resolved": "57%"}, "Tauc gap": {"bar": "missed, with an error in a change of 23%, against a bar of 9% and 39% for predicting no change", "least_change_taken_as_resolved": "26%"}, "mean bond length": {"bar": "missed, with an error in a change of 2.7% among films, against a bar of 2% and 22% for predicting no change", "least_change_taken_as_resolved": "4%"}, "mean coordination number": {"bar": "missed, with an error in a change of 13% (15% among films), against a bar of 10% and 69% for predicting no change", "least_change_taken_as_resolved": "17%"}}}, "known_limit": "In the comparison with measurements, five of nine films with much La or Zr had a calculated κ of 1.6 to 1.8 times the measured one, though two of LaLuO₃ had a third too little. So a rise in κ that comes from adding either may not be real.", "atoms_in_the_cell": {"Al": 4, "La": 24, "O": 64, "Si": 9, "Zr": 2}, "density_g_per_cm3": 5.296, "youngs_modulus_gpa": 88.269, "mean_coordination": 6.077, "mean_bond_length_angstrom": 2.312, "formation_energy_ev_per_atom": -3.556, "bulk_modulus_gpa": 81.613, "shear_modulus_gpa": 33.442, "failures": [], "structure_from_the_learned_potential": {"cubic_cell_side_angstrom": 11.59, "positions_angstrom": {"Al": [[9.948, 2.297, 3.679], [6.311, 8.326, 7.811], [10.386, 6.799, 6.925], [2.74, 10.544, 10.053]], "La": [[4.748, 4.125, 0.234], [7.746, 5.616, 9.438], [11.034, 0.367, 0.232], [7.924, 11.189, 2.063], [9.592, 2.141, 7.593], [0.116, 10.607, 8.407], [2.063, 1.585, 2.53], [11.579, 5.854, 3.78], [7.505, 4.912, 5.637], [10.954, 7.814, 0.747], [11.073, 10.24, 3.729], [6.601, 11.261, 5.697], [5.759, 8.598, 11.094], [4.029, 4.449, 4.302], [4.939, 0.581, 0.195], [1.187, 2.346, 5.976], [8.091, 10.889, 9.426], [2.614, 9.515, 1.971], [1.535, 2.675, 9.685], [2.797, 8.354, 7.026], [5.891, 2.536, 8.208], [8.309, 7.773, 3.378], [2.502, 7.083, 10.396], [9.897, 4.212, 1.055]], "O": [[3.209, 9.698, 4.728], [2.073, 9.24, 9.063], [6.549, 6.811, 4.544], [6.562, 7.544, 1.56], [4.417, 6.718, 0.375], [6.684, 6.589, 7.396], [1.392, 0.076, 10.333], [7.188, 8.423, 9.403], [10.211, 10.42, 10.311], [7.024, 0.983, 3.746], [3.013, 2.077, 7.854], [0.751, 4.058, 7.671], [8.01, 3.719, 11.017], [9.706, 11.016, 7.226], [10.018, 0.667, 2.962], [0.809, 2.791, 0.577], [6.836, 10.581, 11.588], [2.921, 2.493, 4.437], [1.522, 8.337, 0.366], [0.542, 6.663, 6.688], [4.204, 7.677, 2.854], [5.41, 4.824, 9.405], [3.615, 0.077, 1.988], [6.74, 1.516, 10.311], [1.819, 4.813, 5.466], [7.643, 9.517, 7.187], [3.756, 2.308, 10.933], [2.639, 5.883, 7.956], [8.705, 1.435, 0.68], [1.377, 0.192, 4.485], [10.27, 2.308, 5.407], [3.79, 9.94, 11.326], [0.758, 10.982, 1.801], [9.718, 6.212, 2.328], [5.254, 9.149, 6.536], [6.476, 9.571, 3.877], [4.072, 6.783, 5.839], [7.5, 0.96, 7.566], [6.037, 2.41, 1.731], [9.144, 9.537, 5.026], [0.304, 8.071, 3.009], [9.441, 9.444, 2.016], [0.207, 1.31, 7.985], [2.542, 11.254, 6.834], [9.959, 5.838, 8.363], [9.303, 1.528, 9.873], [5.201, 4.25, 6.566], [9.628, 6.264, 5.421], [8.431, 3.105, 3.07], [0.295, 6.794, 9.949], [6.19, 3.435, 4.282], [2.726, 3.979, 1.957], [3.946, 11.443, 9.06], [11.12, 3.486, 3.08], [7.82, 3.889, 7.77], [11.069, 4.133, 10.183], [5.274, 5.257, 2.326], [0.505, 5.427, 1.277], [4.653, 7.734, 8.709], [2.351, 4.708, 11.069], [4.923, 0.785, 6.757], [9.609, 6.127, 10.943], [10.101, 8.467, 7.339], [0.882, 9.661, 5.923]], "Si": [[1.558, 4.267, 0.849], [5.153, 6.776, 1.86], [1.438, 5.324, 6.97], [8.148, 2.103, 10.889], [9.182, 9.591, 6.638], [10.759, 5.665, 9.82], [3.615, 0.595, 7.651], [6.87, 2.512, 3.14], [2.059, 10.641, 5.374]], "Zr": [[4.752, 5.798, 7.698], [5.159, 8.245, 4.664]]}}, "structure_relaxed_by_dft": {"cubic_cell_side_angstrom": 11.539, "positions_angstrom": {"Al": [[9.947, 2.338, 3.651], [6.279, 8.28, 7.772], [10.338, 6.784, 6.85], [2.716, 10.454, 10.05]], "La": [[4.751, 4.016, 0.234], [7.699, 5.587, 9.357], [10.956, 0.406, 0.296], [7.881, 11.145, 2.064], [9.564, 2.12, 7.541], [0.117, 10.536, 8.413], [2.229, 1.559, 2.428], [0.04, 5.876, 3.715], [7.489, 4.901, 5.568], [10.867, 7.867, 0.663], [11.045, 10.262, 3.702], [6.545, 11.185, 5.665], [5.76, 8.524, 11.054], [4.01, 4.457, 4.258], [4.914, 0.482, 0.234], [1.242, 2.316, 5.934], [8.061, 10.835, 9.393], [2.572, 9.385, 2.001], [1.452, 2.627, 9.679], [2.753, 8.298, 6.983], [5.881, 2.531, 8.085], [8.298, 7.761, 3.381], [2.499, 7.002, 10.354], [9.831, 4.257, 1.036]], "O": [[3.195, 9.628, 4.74], [2.072, 9.182, 9.015], [6.509, 6.76, 4.482], [6.566, 7.482, 1.55], [4.432, 6.622, 0.346], [6.652, 6.555, 7.333], [1.376, 0.051, 10.312], [7.168, 8.364, 9.356], [10.14, 10.362, 10.321], [7.084, 0.98, 3.78], [3.052, 2.094, 7.929], [0.729, 4.026, 7.636], [7.899, 3.761, 11.004], [9.666, 10.99, 7.244], [10.032, 0.738, 2.863], [0.728, 2.816, 0.627], [6.851, 10.514, 11.519], [2.952, 2.478, 4.388], [1.493, 8.323, 0.305], [0.539, 6.635, 6.597], [4.188, 7.547, 2.835], [5.352, 4.747, 9.35], [3.71, 11.458, 2.087], [6.585, 1.605, 10.295], [1.815, 4.766, 5.43], [7.603, 9.476, 7.157], [3.519, 2.172, 11.355], [2.615, 5.863, 7.913], [8.615, 1.469, 0.686], [1.419, 0.204, 4.435], [10.336, 2.246, 5.361], [3.781, 9.825, 11.297], [0.813, 10.983, 1.78], [9.691, 6.271, 2.266], [5.226, 9.093, 6.501], [6.447, 9.519, 3.837], [4.034, 6.733, 5.784], [7.466, 0.952, 7.488], [6.015, 2.323, 1.756], [9.099, 9.583, 4.999], [0.373, 8.136, 2.973], [9.432, 9.459, 1.994], [0.213, 1.306, 7.996], [2.49, 11.254, 6.836], [9.903, 5.796, 8.259], [9.164, 1.551, 9.817], [5.167, 4.237, 6.512], [9.575, 6.29, 5.329], [8.402, 3.14, 3.091], [0.308, 6.742, 9.817], [6.154, 3.395, 4.289], [2.678, 4.059, 2.007], [3.93, 11.378, 9.084], [11.04, 3.612, 3.089], [7.817, 3.872, 7.682], [10.964, 4.099, 10.121], [5.331, 5.151, 2.272], [0.502, 5.476, 1.217], [4.641, 7.687, 8.671], [2.341, 4.641, 10.996], [4.876, 0.742, 6.738], [9.552, 6.14, 10.839], [10.062, 8.442, 7.296], [0.854, 9.65, 5.915]], "Si": [[1.539, 4.273, 0.854], [5.169, 6.681, 1.834], [1.416, 5.29, 6.928], [8.031, 2.139, 10.856], [9.146, 9.579, 6.615], [10.698, 5.638, 9.722], [3.594, 0.588, 7.678], [6.86, 2.494, 3.151], [2.055, 10.606, 5.367]], "Zr": [[4.714, 5.764, 7.656], [5.119, 8.195, 4.63]]}}, "run_times": ["melt and quench on the learned potential PET-MAD-S 1.6 (with VASP's single points, to correct its pressure), 6 runs (98 to 103 atoms): 5,655 to 12,151 s each on 4 vCPUs (AMD EPYC).", "r²SCAN+rVV10 relaxation in VASP, 6 runs (98 to 103 atoms): 448 to 1,711 s each on 16 vCPUs (AMD EPYC, Intel Xeon).", "r²SCAN response to a field in VASP, 4 runs (98 to 103 atoms): 1,521 to 3,302 s each on 16 vCPUs (AMD EPYC, Intel Xeon).", "r²SCAN+rVV10 force constants in VASP, 4 runs (98 to 103 atoms): 869 to 1,767 s each on 16 vCPUs (AMD EPYC, Intel Xeon).", "r²SCAN+rVV10 elastic constants in VASP, 6 runs (98 to 103 atoms): 1,335 to 2,630 s each on 16 vCPUs (AMD EPYC, Intel Xeon).", "HSE06 levels in VASP, 4 runs (98 to 103 atoms): 323 to 370 s each on 16 vCPUs (AMD EPYC, Intel Xeon).", "r²SCAN optical spectrum in VASP, 4 runs (98 to 103 atoms): 771 to 1,833 s each on 16 vCPUs (AMD EPYC, Intel Xeon).", "r²SCAN response to a field in VASP (again, by damped steps, as the Born charges had missed their sum rule) (100 atoms): 3,959 s on 16 vCPUs (AMD EPYC)."]}